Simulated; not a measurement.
{"formula": "Zn3MnO4", "space_group": "Pmn2_1", "property": "magnetic ground state among collinear orders", "method": {"name": "r²SCAN+U (U = 1.7 eV on Mn)", "program": "dft", "known_error": "On oxides and halides with a U in our tests, it told rightly whether a magnet has a net moment or is an antiferromagnet in 158 of 184, missed measured ordered moments by 0.3 μB on average, and gave an order to 10 of 11 that really have none. Its competing phases and elements may have used one too. Put on one zero, their energies agreed within 0.13 meV per atom in nine of ten, but about one magnetic run in fifty ended in another state."}, "notes": ["The moments are spins alone, and a site's is that within a sphere whose radius is about 0.4 of its atom's shortest bond.", "A label such as O1 counts that element's sites, in the structure's order.", "In our tests on oxides of divalent Mn or Ni, the gap in r²SCAN with a U was mostly too narrow, by up to 1.8 eV."], "caution": "Some of these results are doubtful; see the notes after them.", "values": {"magnetic_order": "ferromagnetic", "kind_of_order_is_decided_in_this_method": false, "net_moment_μB_per_formula_unit": 5.0, "magnetisation_T": 0.6, "site_moments_μB": {"Mn": 4.06, "O1": 0.04, "O2": 0.04, "O3": 0.04}, "list_of_orders": [{"order": "spins opposed in half of the Mn–Mn pairs at 4.60 Å, all at 5.26 Å and all at 6.55 Å", "energy_meV_per_magnetic_atom": -0.1}, {"order": "parallel spins", "energy_meV_per_magnetic_atom": 0}, {"order": "spins opposed in half of the Mn–Mn pairs at 4.60 Å, none at 5.26 Å and all at 6.55 Å", "energy_meV_per_magnetic_atom": 0.1}, {"order": "spins opposed in half of the Mn–Mn pairs at 4.60 Å, all at 5.26 Å and none at 6.55 Å", "energy_meV_per_magnetic_atom": 0.1}, {"order": "spins opposed in all of the Mn–Mn pairs at 4.60 Å, none at 5.26 Å and none at 6.55 Å", "energy_meV_per_magnetic_atom": 0.5}]}, "structure": {"cell": {"a": 6.547, "b": 5.672, "c": 5.264}, "sites": [["Zn", "2a", 0, 0.1719, 0], ["Zn", "4b", 0.2494, 0.665, 0.0007], ["Mn", "2a", 0, 0.8353, 0.5005], ["O", "2a", 0, 0.1793, 0.6243], ["O", "2a", 0, 0.8371, 0.1067], ["O", "4b", 0.2434, 0.3379, 0.1253]], "relaxed_in": "r²SCAN+U (U = 1.7 eV on Mn)", "starting_structure": "a calculated one from the Alexandria database"}, "ground_state": {"method": "r²SCAN+U", "program": "dft", "energy_above_hull_meV_per_atom": 12}, "notes_on_the_results": {"notes": ["By their coarse meshes of k-points, the list's energies can be several meV off.", "The magnetic order is undecided, since the lowest states are too close to rank with confidence. One of them has opposed spins and no net moment, and the values are for another.", "This is the lowest state found from ten collinear starts. The list's distances and energies, per Mn, are from rougher runs with fewer k-points, on the structure relaxed from parallel spins. With the full k-points, and relaxed only where that promised a gain, the best other state lies within 0.1 meV per Mn of it. The gap depends on the order: in r²SCAN+U and on the same k-points, another state, with opposed spins and no net moment, has a gap that is 0.39 eV wider. In the rougher runs, an opposed order at +0.4 meV per Mn has a gap in r²SCAN+U that is 0.45 eV wider than parallel spins'. The list leaves out further states, from +1.2 up."]}}